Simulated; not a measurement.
{"formula": "Tl4Pu3ZrS8", "space_group": "R-3m", "property": "Bader charges", "method": {"name": "r²SCAN+rVV10, with Bader's analysis of the density", "program": "our DFT code", "known_error": "In our tests on over 100 crystals, our DFT code's and VASP's mean charges of an element differed by 0.01 e in the median, and by about 0.3 e at most, in perchlorates, where our DFT code's match a calculation with all the electrons."}, "notes": ["A Bader charge is not an oxidation state: in a salt it's usually smaller, and in an alloy it also counts how the atoms share the space.", "Our own script averages the atoms' charges, and gives any maximum of the density on a bond between two like atoms of a non-metal or metalloid to those atoms.", "Electrons between the atoms, as in an electride, count as an atom's unless the density has a maximum there.", "The values leave out spin–orbit coupling.", "The remaining notes are on the crystal's structure and ground state.", "A partly filled 5f shell has several states in r²SCAN, and a calculation can end in one that is up to 0.1 eV per atom above the lowest, with another gap and another ranking of the magnetic orders. In our tests, r²SCAN's volumes for metals with moments on plutonium ran from 6% too small to 10% too large.", "The ground state's moments on plutonium are the spins alone, without the orbital moments that spin–orbit coupling brings. The real moments on plutonium, and their order, may be quite different, and in many such metals they vanish.", "DFT can miss strong correlation in the 5f bands of plutonium, so the real states at the Fermi level may be quite different.", "r²SCAN+rVV10 can give a metal moments that are too large, or that the real one lacks, and can choose the wrong order."], "caution": "The crystal's structure or ground state is in some doubt; see the notes after the results.", "values": {"mean_charges_e": {"Tl": 0.6, "Pu": 1.72, "Zr": 2.12, "S": -1.21}, "mean_basin_volumes_Å3": {"Tl": 29.6, "Pu": 20.7, "Zr": 13.2, "S": 27.5}}, "structure": {"cell": {"a": 8.04, "c": 22.186}, "sites": [["Tl", "3a", 0, 0, 0], ["Tl", "9e", 0.5, 0, 0], ["Pu", "9d", 0.5, 0, 0.5], ["Zr", "3b", 0, 0, 0.5], ["S", "6c", 0, 0, 0.2356], ["S", "18h", 0.1557, 0.8443, 0.5658]], "relaxed_in": "r²SCAN+rVV10", "starting_structure": "a calculated one from the Alexandria database"}, "ground_state": {"method": "r²SCAN+rVV10", "program": "our DFT code", "energy_above_hull_meV_per_atom": 36, "magnetic_order": "antiferromagnetic", "kind_of_order_is_decided_in_this_method": false}, "notes_on_the_results": {"notes": ["The remaining notes are on the crystal's structure and ground state.", "The magnetic order is undecided, since the lowest states are too close to rank with confidence."]}, "run_times": {"this_property": ["Our DFT code, r²SCAN+rVV10 single point with Bader charges (32 atoms, 392 k-points, spin-polarised): 94 s on 16 vCPUs (AMD EPYC)."]}}